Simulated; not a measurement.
{"formula": "SrBeAsF", "space_group": "P4/nmm", "property": "relaxed structure and formation energy", "method": {"name": "r²SCAN", "program": "dft", "known_error": "On compounds other than oxides and halides in our tests, it missed measured formation enthalpies by 0.06 eV per atom and volumes by 1.6% on average. Its competing phases and elements may have used any of our builds. Put on one zero, their energies agreed within 0.13 meV per atom in nine of ten, but about one magnetic run in fifty ended in another state."}, "notes": ["A learned potential took the relaxation's first steps, and DFT finished it. No distortion of lower symmetry was looked for, except any that an order of spins or orbitals brings, so the crystal may be unstable against one.", "The hull is built from a list of measured and predicted phases of these elements, in the same method. Most of those were relaxed by a learned potential and then loosely by DFT, which in a few left the potential's cell as it was.", "The formation energy is relative to fcc Sr (ferromagnetic in r²SCAN, unlike the real metal; the moments lower that metal by about 8 meV per Sr atom), hcp Be, black As (not its usual form) and F₂ molecules.", "Our list of phases has no other structure of this formula, so none was compared.", "The gap in r²SCAN is typically 20 to 30% too narrow, by our tests."], "structure": {"origin_choice": 2, "cell": {"a": 3.919, "c": 9.031}, "sites": [["Sr", "2c", 0.25, 0.25, 0.3371], ["Be", "2a", 0.75, 0.25, 0], ["As", "2c", 0.25, 0.25, 0.8551], ["F", "2b", 0.75, 0.25, 0.5]], "relaxed_in": "r²SCAN", "before_relaxation": {"source": "a calculated one, made by putting other elements into a structure from the Materials Project or the Crystallography Open Database and relaxing it with the learned potential PET-OMat", "space_group": "P4/nmm", "origin_choice": 2, "cell": {"a": 3.948, "c": 9.101}, "sites": [["Sr", "2c", 0.25, 0.25, 0.3362], ["Be", "2a", 0.75, 0.25, 0], ["As", "2c", 0.25, 0.25, 0.8562], ["F", "2b", 0.75, 0.25, 0.5]]}}, "values": {"formation_energy_eV_per_atom": -2.093, "energy_above_hull_meV_per_atom": 0, "cohesive_energy_eV_per_atom": 4.43, "band_gap_eV": 1.57, "gap_is_direct": true, "least_direct_gap_eV": 1.57, "density_g_per_cm3": 4.56, "volume_Å3_per_atom": 17.33, "magnetic_order": "none", "dimensions_of_bonding": 3, "is_polar": false, "nearest_neighbours_Å": {"Be–As": 2.36, "Sr–F": 2.45}, "neighbours": {"Sr": "4 F at 2.45 Å and 4 As at 3.27 Å [SrF₄As₄ square antiprism]", "Be": "4 As at 2.36 Å [BeAs₄ tetrahedron]", "As": "4 Be at 2.36 Å and 4 Sr at 3.27 Å", "F": "4 Sr at 2.45 Å"}, "shortest_distances_of_other_pairs_Å": {"Be–Be": 2.77, "Sr–Be": 3.62, "Sr–Sr": 3.92}, "lowest_mixture_of_other_formulas": [{"formula": "SrBe2As2", "space_group": "I4/mmm", "share_of_atoms": 0.625, "formation_energy_eV_per_atom": -0.738, "structure_is_from": "OQMD"}, {"formula": "SrF2", "space_group": "Fm-3m", "share_of_atoms": 0.375, "formation_energy_eV_per_atom": -4.24, "structure_is_from": "the Materials Project"}], "energy_above_that_mixture_meV_per_atom": -41}, "notes_on_the_results": {"notes": ["Through its 4 As and 4 F, Sr shares faces with 4 Sr, edges with 4 Sr and 4 Be, and corners with 4 Sr and 8 Be. Through its 4 As, Be shares edges with 4 Sr and 4 Be, and corners with 8 Sr and 4 Be (Be–As–Be 113°).", "The relaxed crystal is itself among the listed phases, one built by analogy with a form of SrZnAsF.", "No moments survive from a start with parallel spins.", "The band gap is direct, at Γ."]}, "run_times": {"relaxation_and_ground_state": ["The learned potential PET-MAD, first guess at the structure, which DFT may not use (8 atoms): 17 s on 4 vCPUs (Intel Xeon).", "r²SCAN single point, 2 runs (8 atoms): 4 s (64 k-points, spin-polarised) and 6 s (256 k-points) on 4 vCPUs (AMD EPYC).", "r²SCAN relaxation (8 atoms, 64 k-points, 5 steps): 7 s on 4 vCPUs (AMD EPYC).", "r²SCAN single point with band energies, 2 runs (8 atoms, 64 k-points): 4 s (bands at 3 k-points) and 5 s (bands at 63 k-points) on 4 vCPUs (AMD EPYC).", "Together these used 2.9 vCPU-minutes."]}}